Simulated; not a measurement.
{"formula": "HgGaAlTe2Se2", "space_group": "C2", "property": "relaxed structure and formation energy", "method": {"name": "r²SCAN+rVV10", "program": "dft"}, "notes": ["A learned potential took the relaxation's first steps, and DFT finished it. No distortion of lower symmetry was looked for, except any that an order of spins or orbitals brings, so the crystal may be unstable against one.", "The values with spin–orbit coupling rest on a further run, with no atom moved. All the others leave it out.", "The hull is built from a list of measured and predicted phases of these elements, in the same method. Most of those were relaxed by a learned potential and then loosely by DFT, which in a few left the potential's cell as it was.", "Our list of phases has no other structure of this formula, so none was compared.", "Without spin–orbit coupling, a narrow gap in r²SCAN+rVV10 of a compound of Sb, Te, Hg or Tl can be too wide as well as too narrow.", "With spin–orbit coupling a gap in r²SCAN+rVV10 is usually too narrow, so it needn't be nearer the real one than the gap without."], "values": {"formation_energy_eV_per_atom": -0.542, "energy_above_hull_meV_per_atom": 43, "cohesive_energy_eV_per_atom": 3.1, "band_gap_eV": 1.06, "gap_is_direct": false, "least_direct_gap_eV": 1.16, "density_g_per_cm3": 5.85, "volume_Å3_per_atom": 28.8, "magnetic_order": "none", "formation_energy_with_spin_orbit_eV_per_atom": -0.542, "band_gap_with_spin_orbit_eV": 0.93, "least_direct_gap_with_spin_orbit_eV": 1.02, "dimensions_of_bonding": 3, "is_polar": true, "nearest_neighbours_Å": {"Al–Se": 2.41, "Ga–Se": 2.43, "Ga–Te": 2.62, "Hg–Se": 2.73}, "neighbours": {"Hg": "2 Se at 2.73 Å and 2 Te at 2.79 Å [HgSe₂Te₂ tetrahedron, angles 104 to 113°]", "Ga": "2 Se at 2.43 Å and 2 Te at 2.62 Å [GaSe₂Te₂ tetrahedron, angles 102 to 115°]", "Al": "2 Se at 2.41 Å and 2 Te at 2.62 Å [AlSe₂Te₂ tetrahedron, angles 103 to 125°]", "Te": "1 Ga at 2.62 Å, 1 Al at 2.62 Å and 1 Hg at 2.79 Å", "Se": "1 Al at 2.41 Å, 1 Ga at 2.43 Å (Al–Se–Ga 109°) and 1 Hg at 2.73 Å"}, "shortest_distances_of_other_pairs_Å": {"Ga–Al": 3.94}, "lowest_mixture_of_other_formulas": [{"formula": "Al2Se3", "space_group": "Pnma", "share_of_atoms": 0.357, "formation_energy_eV_per_atom": -0.996, "structure_is_by_analogy": true}, {"formula": "HgGa2Te4", "space_group": "I-4", "share_of_atoms": 0.333, "formation_energy_eV_per_atom": -0.349, "structure_is_from": "the Materials Project"}, {"formula": "HgTe", "space_group": "F-43m", "share_of_atoms": 0.191, "formation_energy_eV_per_atom": -0.161, "structure_is_from": "the Materials Project"}, {"formula": "Ga2Se3", "space_group": "Cc", "share_of_atoms": 0.119, "formation_energy_eV_per_atom": -0.694, "structure_is_from": "the Materials Project"}], "energy_above_that_mixture_meV_per_atom": 43}, "structure": {"cell": {"a": 8.352, "b": 11.125, "c": 5.971, "beta": 133.38}, "sites": [["Hg", "2a", 0, 0, 0], ["Ga", "2a", 0, 0.49, 0], ["Al", "2b", 0, 0.2589, 0.5], ["Te", "4c", 0.2144, 0.6387, 0.4669], ["Se", "4c", 0.2279, 0.3587, 0.9913]], "relaxed_in": "r²SCAN+rVV10", "before_relaxation": {"source": "a calculated one from the Open Quantum Materials Database", "space_group": "C2", "cell": {"a": 8.463, "b": 11.352, "c": 6.042, "beta": 133.09}, "sites": [["Hg", "2a", 0, 0, 0], ["Ga", "2a", 0, 0.4928, 0], ["Al", "2b", 0, 0.2607, 0.5], ["Te", "4c", 0.2166, 0.6401, 0.4689], ["Se", "4c", 0.2255, 0.36, 0.9882]]}}, "notes_on_the_results": {"notes": ["Through its 2 Te and 2 Se, Hg shares corners with 4 Ga and 4 Al. Through its 2 Te and 2 Se, Ga shares corners with 4 Hg and 4 Al. Through its 2 Te and 2 Se, Al shares corners with 4 Hg and 4 Ga.", "The formation energy is relative to solid Hg, α-Ga, fcc Al, trigonal Te and trigonal Se.", "The Al₂Se₃ in the mixture lies 5 meV per atom below a measured form, which is in space group Cc (COD 2310488).", "No moments survive from a start with parallel spins.", "The band gap is indirect, from Γ to the zone-boundary point k = (1, 0, −0.5). The least direct gap lies at Γ. Here k is in the reciprocal axes of the conventional cell."], "on_the_method": {"known_error": "On compounds with a large volume per atom in our tests, it missed measured formation enthalpies by 0.06 eV per atom and volumes by 1.7% on average. Its competing phases and elements may have used any of our builds. Put on one zero, their energies agreed within 0.13 meV per atom in nine of ten, but about one magnetic run in fifty ended in another state."}}, "run_times": {"relaxation_and_ground_state": ["The learned potential PET-MAD, first guess at the structure, which DFT may not use (7 atoms): 15 s on 4 vCPUs (AMD EPYC).", "r²SCAN+rVV10 single point, 3 runs (7 atoms): from 8 s (36 k-points) to 35 s (200 k-points) on 4 vCPUs (Intel Xeon), summing to 67 s.", "r²SCAN+rVV10 relaxation (7 atoms, 48 k-points, 6 steps): 27 s on 4 vCPUs (Intel Xeon).", "r²SCAN+rVV10 single point with band energies (7 atoms, 48 k-points, bands at 109 k-points): 9 s on 16 vCPUs (Intel Xeon).", "r²SCAN+rVV10 single point with band energies (7 atoms, 48 k-points, bands at 10 k-points): 14 s on 4 vCPUs (Intel Xeon).", "r²SCAN+rVV10+SOC single point with band energies, 2 runs (7 atoms, 36 k-points): 12 s (with a search for the band edges over many further k-points) and 15 s (bands at 11 k-points) on 16 vCPUs (Intel Xeon).", "Together these used 18 vCPU-minutes."]}}